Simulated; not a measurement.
{"formula": "Ba2BiScO5", "space_group": "Cmc2_1", "property": "orbital make-up of the electronic states", "method": {"name": "r²SCAN, with Löwdin's projections of the states", "program": "our DFT code", "known_error": "In our tests on 61 crystals, our DFT code and VASP agreed within 0.05 eV on a centre and 1 point on a share nine times in ten, but another choice of orbitals often changes a share by 10 to 60% of itself, and typically moves a centre by 0.1 eV, or by 0.3 for an early metal's d and 0.7 for a metal's p."}, "notes": ["Our DFT code projects the states on free atoms' orbitals, made orthogonal by Löwdin's method, and our own script averages over energy, so counts and shares are approximate.", "A shell's centre is the mean energy of the middle 80% of its filled states, over all its element's atoms, and its marks are the means around their 10% and 90% points. Its count includes its share of the bonds, so a formally empty shell has one too.", "What a shell has below the lowest energy that is counted, as in the 2s bands of N, O and F, is left out, so its count can be short.", "Energies are from the valence-band top, and states are counted down to −12 eV, or −17 for Ba 5p and Bi 6s. A shell may have gaps between its marks, so its centre is a mean and needn't be a level. Weight in a distant band can pull a mark far out, and the centre too.", "The shares of the highest filled and the lowest empty state are means over any states that are degenerate with them. Those within 0.3 eV can differ, since a flatter band nearby can outweigh that state.", "The rest of the states lies in shells that aren't named, such as most elements' outer s, or in no orbital, as between the atoms. Most metals' empty p shells aren't projected on, so their neighbours' counts and shares take in part of that weight.", "The empty d shell of Ba is projected on for the shares, and not for the counts.", "The d shells of Ba and Sc are wide enough to take in part of the neighbours' states, so their weight in the filled states can be too high.", "These states are calculated without spin–orbit coupling, which would split Ba 5p and Bi 6p.", "The remaining notes are on the crystal's structure and ground state.", "With spin–orbit coupling a gap in r²SCAN is usually too narrow, so it needn't be nearer the real one than the gap without."], "values": {"filled_shells": {"Ba 5p": {"electrons_per_atom": 5.9, "centre_eV": -11.16, "lower_mark_eV": -11.7, "upper_mark_eV": -10.2}, "Bi 6s": {"electrons_per_atom": 1.7, "centre_eV": -8.61, "lower_mark_eV": -9.9, "upper_mark_eV": -0.7}, "Bi 6p": {"electrons_per_atom": 1.5, "centre_eV": -3.55, "lower_mark_eV": -4.4, "upper_mark_eV": -2.0}, "Sc 3d": {"electrons_per_atom": 1.3, "centre_eV": -2.46, "lower_mark_eV": -4.5, "upper_mark_eV": -1.2}, "O 2p": {"electrons_per_atom": 5.2, "centre_eV": -1.96, "lower_mark_eV": -3.8, "upper_mark_eV": -0.7}}, "shares_within_0.3_eV_of_the_valence_band_top_percent": {"O 2p": 78, "Bi 6s": 12, "Ba 5d": 3, "Bi 6p": 2, "Sc 3d": 2, "the rest": 3}, "shares_within_0.3_eV_of_the_conduction_band_bottom_percent": {"Bi 6p": 48, "Ba 5d": 19, "O 2p": 14, "Sc 3d": 3, "the rest": 15}, "shares_of_the_highest_filled_state_percent": {"O 2p": 77, "Bi 6s": 13, "Bi 6p": 4, "Ba 5d": 2, "Sc 3d": 1, "the rest": 3}, "shares_of_the_lowest_empty_state_percent": {"Bi 6p": 42, "Ba 5d": 30, "O 2p": 12, "Sc 3d": 5, "the rest": 11}}, "structure": {"cell": {"a": 3.636, "b": 15.029, "c": 11.19}, "sites": [["Ba", "4a", 0, 0.1057, 0], ["Ba", "4a", 0, 0.1351, 0.3874], ["Bi", "4a", 0, 0.2118, 0.6801], ["Sc", "4a", 0, 0.4712, 0.2291], ["O", "4a", 0, 0.0655, 0.6557], ["O", "4a", 0, 0.286, 0.0397], ["O", "4a", 0, 0.3293, 0.3048], ["O", "4a", 0, 0.3995, 0.6796], ["O", "4a", 0, 0.4932, 0.8986]], "relaxed_in": "r²SCAN", "starting_structure": "a calculated one from the Alexandria database"}, "ground_state": {"method": "r²SCAN", "program": "our DFT code", "energy_above_hull_meV_per_atom": 99, "magnetic_order": "none"}, "notes_on_the_results": {"notes": ["The highest energy at which Ba 5p holds most of the states is −10.42 eV, and the next band begins 0.60 eV above that.", "The remaining notes are on the crystal's structure and ground state.", "Without spin–orbit coupling, a wide gap in r²SCAN of an oxide of Bi is typically within about 10% of the measured edge of absorption."]}, "run_times": {"this_property": ["Our DFT code, r²SCAN single point with density of states, 2 runs (18 atoms, 147 k-points, 1,280-point k-mesh for the density of states): 92 s to 1.7 min each on 16 vCPUs (AMD EPYC).", "Of these, the runs added for the analysis of the shells (methods run: r²SCAN) used 25 vCPU-minutes.", "Of these, the runs added for the analysis of the band edges (methods run: r²SCAN) used 27 vCPU-minutes.", "A calculation may also rest on runs that weren't added for it."]}}